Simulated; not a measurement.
{"formula": "Sr5Au2Si2", "space_group": "Cmce", "property": "relaxed structure and formation energy", "method": {"name": "r²SCAN", "program": "dft", "known_error": "On alloys and other crystals with few anions or none in our tests, it missed measured formation enthalpies by 0.05 eV per atom and volumes by 1.5% on average. Its competing phases and elements may have used any of our builds. Put on one zero, their energies agreed within 0.13 meV per atom in nine of ten, but about one magnetic run in fifty ended in another state."}, "notes": ["A learned potential took the relaxation's first steps, and DFT finished it. No distortion of lower symmetry was looked for, except any that an order of spins or orbitals brings, so the crystal may be unstable against one.", "The values with spin–orbit coupling rest on a further run, with no atom moved. All the others leave it out.", "The hull is built from a list of measured and predicted phases of these elements, in the same method. Most of those were relaxed by a learned potential and then loosely by DFT, which in a few left the potential's cell as it was.", "In our tests the cohesive energies of 22 transition metals missed by 0.4 eV per atom on average, and a compound carries its elements' errors in proportion.", "The states at the Fermi level are averaged over about 0.1 eV.", "A label such as Sr1 counts that element's sites, in the structure's order.", "The formation energy is relative to fcc Sr (ferromagnetic in r²SCAN, unlike the real metal; the moments lower that metal by about 8 meV per Sr atom), fcc Au and diamond Si.", "Our list of phases has no other structure of this formula, so none was compared."], "values": {"formation_energy_eV_per_atom": -0.584, "energy_above_hull_meV_per_atom": 57, "cohesive_energy_eV_per_atom": 3.38, "band_gap_eV": 0.0, "states_at_fermi_level_per_eV_per_atom": 0.69, "unenhanced_sommerfeld_coefficient_mJ_per_K2_per_mol_of_atoms": 1.63, "density_g_per_cm3": 5.33, "volume_Å3_per_atom": 30.74, "magnetic_order": "none", "formation_energy_with_spin_orbit_eV_per_atom": -0.583, "band_gap_with_spin_orbit_eV": 0.0, "states_at_fermi_level_with_spin_orbit_per_eV_per_atom": 0.66, "dimensions_of_bonding": 3, "is_polar": false, "nearest_neighbours_Å": {"Si–Si": 2.45, "Sr–Au": 3.21, "Sr–Si": 3.28}, "neighbours": {"Sr1": "4 Si (2 at 3.31 and 2 at 3.35 Å), 2 Au at 3.41 Å and 8 Sr (4 at 3.77 and 4 at 3.79 Å)", "Sr2": "3 Au (1 at 3.21, 1 at 3.23 and 1 at 3.29 Å), 3 Si (2 at 3.28 and 1 at 3.41 Å) and 4 Sr at 3.77 to 4.02 Å", "Au": "7 Sr at 3.21 to 3.41 Å", "Si": "1 Si at 2.45 Å and 8 Sr at 3.28 to 3.41 Å"}, "lowest_mixture_of_other_formulas": [{"formula": "SrAu", "space_group": "P2_1/m", "share_of_atoms": 0.444, "formation_energy_eV_per_atom": -0.822, "structure_is_from": "the Materials Project"}, {"formula": "Sr2Si", "space_group": "Pnma", "share_of_atoms": 0.333, "formation_energy_eV_per_atom": -0.463, "structure_is_from": "the Materials Project"}, {"formula": "SrSi", "space_group": "Cmcm", "share_of_atoms": 0.222, "formation_energy_eV_per_atom": -0.547, "structure_is_from": "the Materials Project"}], "energy_above_that_mixture_meV_per_atom": 57}, "structure": {"cell": {"a": 16.6, "b": 8.128, "c": 8.203}, "sites": [["Sr", "4a", 0, 0, 0], ["Sr", "16g", 0.1375, 0.1747, 0.3261], ["Au", "8d", 0.2055, 0, 0], ["Si", "8f", 0, 0.1066, 0.6057]], "relaxed_in": "r²SCAN", "before_relaxation": {"source": "a calculated one from the Alexandria database", "space_group": "Cmce", "cell": {"a": 16.77, "b": 8.148, "c": 8.2}, "sites": [["Sr", "4a", 0, 0, 0], ["Sr", "16g", 0.1372, 0.1752, 0.3264], ["Au", "8d", 0.2057, 0, 0], ["Si", "8f", 0, 0.1062, 0.606]]}}, "notes_on_the_results": {"notes": ["No moments survive from a start with parallel spins."]}, "run_times": {"relaxation_and_ground_state": ["The learned potential PET-MAD, first guess at the structure, which DFT may not use (18 atoms): 10 s on 4 vCPUs (AMD EPYC).", "r²SCAN single point, 2 runs (18 atoms): 28 s (72 k-points, light settings) and 55 s (3×3×3 k-mesh, spin-polarised) on 4 vCPUs (Intel Xeon).", "r²SCAN single point, 2 runs (18 atoms): 27 s (72 k-points, spin-polarised, light settings) and 45 s (162 k-points) on 16 vCPUs (Intel Xeon).", "r²SCAN relaxation (18 atoms, 90 k-points, 5 steps): 28 s on 16 vCPUs (Intel Xeon).", "r²SCAN single point with band energies (18 atoms, 90 k-points, bands at 96 k-points): 37 s on 16 vCPUs (Intel Xeon).", "r²SCAN single point with density of states (18 atoms, 36 k-points, 288-point k-mesh for the density of states): 28 s on 16 vCPUs (Intel Xeon).", "r²SCAN+SOC single point with density of states (18 atoms, 36 k-points, 288-point k-mesh for the density of states): 6.0 min on 16 vCPUs (Intel Xeon).", "Together these used 2.4 vCPU-hours."]}}